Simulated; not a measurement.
{"subject": "Segregation of F as an interstitial to the coincidence interface of NiAl(110) with bcc Ta(110)", "series": ["Guests as interstitials at the coincidence interface of NiAl(110) with bcc Ta(110), in which the guest changes", "F as an interstitial at the interfaces of NiAl (CsCl type), in which the other material or the faces that meet changes"], "method": "Plane-wave PAW r²SCAN, at a cutoff of 570 eV, with no spin–orbit coupling, zero-point energy or entropy. The periodic cell has 132 sites and one guest for every 0.70 nm² of the interface, 8.6 Å from its images. Its size is fixed, and its second interface, whose atoms are held, is 16.5 Å away across the NiAl. The learned potential PET-MAD proposed forms at the interface from 66 starts. r²SCAN relaxed 6 of those forms, mostly the likeliest to be lowest. The perfect crystal, in a cell of 128 sites, was searched likewise. Throughout, the perfect crystal included, the guest is an added atom. It may prefer another sort of site, which isn't compared here. The interface has more symmetry than the whole cell, so some of the forms that were relaxed may be near copies. Only the lowest of any that match is listed. A guest beside a vacancy wasn't tried, and a large one may lie lower there. Nor was it tried on the sites of the Ta or inside that, where it may lie lower. Relaxations ran to 0.015 eV/Å, looser than the program's default, on 6 k-points with a Gaussian smearing of 0.25 eV. Each energy is a single point on 34 k-points, at a smearing of 0.15 eV, with a search for lower electronic states, extrapolated to no smearing. In those the program solves a few k-points and interpolates to the rest, which isn't its default, and the search's trials take a coarser mesh. The other cells' meshes are about as dense. The other methods are such single points on r²SCAN's lowest structures, scaled to their own volume of NiAl: PBEsol (510 eV, lengths × 0.9993) and RPBE (510 eV, lengths × 1.0186). Neighbours are an element's atoms up to 1.25 times as far as its nearest. A Bader charge is left out where the program warned that the basins are ill-defined. A segregation energy is a form's energy less that of the guest's lowest form in the perfect crystal, so a negative one means that the interface binds it. Whether the guest would dissolve or precipitate isn't tested.", "known_errors": "In our tests on 6 cases at interfaces, twice the area moved the lowest segregation energy by 0.04 eV on average (8% of the mean size, and at most 0.11 eV), and the change in the work of separation by 0.07 eV on average (8% of the mean size, and at most 0.18 eV). Harder searches on other potentials found a form over 0.05 eV lower, in the bulk or at the interface, in none of 20 random cases, and on the faces in 4 of 20. None of those tests had a compound wire or SiO2. An added guest in a conducting compound has many forms. ", "lab_check": "Too few measurements could be compared to pass or fail our segregation energies at interfaces. Against the only one, a loosely measured enthalpy at Al's interface with Al₂O₃, r²SCAN bound the guest too weakly, by 57% of the measured size.", "clean_interface": {"method": "r²SCAN", "surface_cells_of_wire_and_partner": [2, 3], "angle_between_their_shortest_lattice_vectors_deg": 0.0, "wire_strain_percent": 0, "partner_principal_strains_percent": [0.1, 0.1], "wire_thickness_A": 16.5, "partner_thickness_A": 9.3, "wire_atoms_in_a_full_layer": 12, "wire_atoms_added_at_the_interface": 12, "wires_outer_layers": [{"atoms": 12, "spacing_from_the_partners_first_layer_A": 2.31}], "pairs_across_the_interface": {"Al-Ta": {"shortest_A": 2.77, "within_3.49_A": {"pairs_per_nm2": 25.9, "mean_A": 2.9}}, "Ni-Ta": {"shortest_A": 2.67, "within_3.53_A": {"pairs_per_nm2": 25.9, "mean_A": 2.96}}}, "work_of_separation_J_m2": 3.84, "parted_face": "The faces keep the interface's own arrangement or number of atoms, so they aren't both perfect.", "work_of_adhesion_against_a_perfect_face_J_m2": 3.85, "work_of_parting_one_layer_within_the_wire_J_m2": 3.53, "found_by": "learned potentials' searches over translations and the number of the wire's formula units, with the lowest forms relaxed in r²SCAN. The orientation and termination were chosen, and the interface was kept sharp."}, "in_the_perfect_crystal": [{"form": "interstitial", "r²SCAN": {"nearest_site_of_the_clean_cell_A": 1.5, "guest_to_neighbours_A": {"Al": [1.78, 1.78], "Ni": [2.1, 2.11, 2.59, 2.6]}, "guest_Voronoi_volume_A3": 9.3, "largest_move_of_the_host_A": 0.37}}], "at_the_interface": [{"form": "interstitial, 1.4 Å from the plane, towards the Ta", "r²SCAN": {"nearest_site_of_the_clean_cell_A": 1.91, "guest_to_neighbours_A": {"Ta": [2.13, 2.13, 2.2, 2.24, 2.24]}, "guest_Voronoi_volume_A3": 11.7, "largest_move_of_the_host_A": 0.23, "guest_Bader_charge_e": -0.87, "segregation_energy_eV": -2.55}}, {"form": "interstitial, 1.4 Å from the plane, towards the Ta", "r²SCAN": {"nearest_site_of_the_clean_cell_A": 1.29, "guest_to_neighbours_A": {"Ta": [2.13, 2.14, 2.18, 2.33, 2.34]}, "guest_Voronoi_volume_A3": 12.2, "largest_move_of_the_host_A": 0.97, "guest_Bader_charge_e": -0.87, "segregation_energy_eV": -1.91}}, {"form": "interstitial, 1.4 Å from the plane, towards the Ta", "r²SCAN": {"nearest_site_of_the_clean_cell_A": 1.27, "guest_to_neighbours_A": {"Ta": [2.13, 2.13, 2.18, 2.33, 2.34]}, "guest_Voronoi_volume_A3": 12.2, "largest_move_of_the_host_A": 0.98, "guest_Bader_charge_e": -0.87, "segregation_energy_eV": -1.85}}, {"form": "interstitial, 0.3 Å from the plane, towards the Ta", "r²SCAN": {"nearest_site_of_the_clean_cell_A": 1.46, "guest_to_neighbours_A": {"Al": [1.79], "Ta": [2.08, 2.14, 2.19]}, "guest_Voronoi_volume_A3": 11.6, "largest_move_of_the_host_A": 0.34, "guest_Bader_charge_e": -0.95, "segregation_energy_eV": -1.62}}, {"form": "interstitial, 1.9 Å from the plane, towards the Ta", "r²SCAN": {"nearest_site_of_the_clean_cell_A": 1.71, "guest_to_neighbours_A": {"Ta": [2.08, 2.08, 2.13, 2.15]}, "guest_Voronoi_volume_A3": 12.3, "largest_move_of_the_host_A": 0.39, "guest_Bader_charge_e": -0.87, "segregation_energy_eV": -1.28}}], "lowest_form": {"segregation_energy_eV": {"r²SCAN": -2.55, "PBEsol": -2.43, "RPBE": -2.12}, "agreement": "The methods agree on the sign. In r²SCAN, PBEsol and RPBE the interface binds the guest. They span 0.43 eV, or 17% of the largest."}, "structure": {"about": "The lowest form at the interface, relaxed in r²SCAN, in Å, from the guest outwards. The interface is normal to z.", "cell": [[8.591, 0.0, 0.0], [2.864, 8.099, 0.0], [1.908, 0.719, 25.813]], "atoms": "F 0.00 0.00 0.00; Ta 1.38 1.61 -0.23; Ta -1.38 -1.61 -0.23; Ta 0.02 -0.01 2.20; Ta 1.71 -1.44 -0.18; Ta -1.71 1.44 -0.19; Ni 1.54 0.02 -2.54; Ni -1.55 -0.03 -2.54; Al -0.05 2.00 -2.56; Al 0.05 -2.02 -2.56; Ta -2.86 -0.01 2.12; Ta 2.89 0.00 2.12; Ta -0.93 2.72 2.16; Ta 0.91 -2.72 2.17; Ta 1.95 2.72 2.17; Ta -1.97 -2.72 2.17; Ta 0.04 -4.03 -0.28; Ta -0.05 4.04 -0.28; Ta -4.11 -1.40 -0.23; Ta 4.11 1.40 -0.24; Al 2.84 2.08 -2.59; Al -2.85 -2.09 -2.59; Al -2.92 2.06 -2.57; Al 2.91 -2.07 -2.56; Al 0.00 -0.01 -4.53; Ta 1.00 1.36 4.45; Ta -0.98 -1.36 4.50; Ni -1.43 -4.06 -2.51; Ni 1.43 -4.03 -2.56; Ni -4.30 -0.01 -2.54; Ta -1.86 1.36 4.43; Ta 1.89 -1.35 4.48; Ni 1.42 1.99 -4.58; Ni -1.45 1.99 -4.58; Ni -1.43 -2.02 -4.58; Ni 1.45 -2.01 -4.58; Al 2.87 -0.01 -4.59; Al -2.88 -0.01 -4.59; Ta 4.81 2.70 2.13; Ta -4.83 -2.71 2.14; Ta -0.04 4.03 4.44; Ta 3.86 1.36 4.43; Ta -3.84 -1.35 4.47; Al -0.01 -4.05 -4.58; Ni -4.30 -4.08 -2.56; Ni 4.29 2.00 -4.59; Ni -4.29 -2.02 -4.59; Ta 2.83 4.03 4.44; Ni 1.42 -0.02 -6.59; Ni -1.42 -0.01 -6.59; Al -2.86 -4.07 -4.58; Ta 0.32 0.06 6.76; Al -0.01 2.01 -6.60; Al 0.00 -2.04 -6.60; Ta -5.73 -4.05 -0.28; Ta -2.55 0.06 6.76; Ta 0.62 -2.78 6.77; Ta -0.96 2.69 6.83; Al 2.86 2.01 -6.61; Ta 3.18 0.06 6.76; Al -2.87 2.01 -6.61; Al -2.86 -2.04 -6.61; Al 2.86 -2.04 -6.61; Ta 1.91 2.69 6.83; Ta -2.24 -2.78 6.77; Ni -1.43 -4.07 -6.59; Ni -4.30 -0.02 -6.61; Ni 1.43 -4.07 -6.60; Ta 3.48 -2.78 6.77; Ta 5.69 4.02 4.43; Al -5.73 -4.06 -4.59; Al 0.00 -0.02 -8.62; Ta 4.77 2.69 6.83; Ni -4.30 -4.07 -6.60; Ni 1.43 2.00 -8.62; Ni -1.43 2.00 -8.63; Ni -1.43 -2.04 -8.63; Ni 1.43 -2.05 -8.63; Al 2.86 -0.02 -8.62; Al -2.86 -0.02 -8.62; Ni 0.48 -1.35 9.06; Al -1.00 0.71 9.12; Al 1.87 0.71 9.12; Ni -2.39 -1.35 9.06; Ni 0.47 2.70 9.09; Al 0.00 -4.07 -8.62; Ni 3.34 -1.35 9.06; Ni -2.39 2.70 9.09; Al -0.92 -3.41 9.12; Ni 4.29 2.00 -8.63; Ni -4.30 -2.04 -8.63; Al 1.94 -3.41 9.12; Al -2.86 -4.07 -8.62; Ni 3.34 2.70 9.09; Al 4.73 0.71 9.12; Al -3.78 -3.41 9.12; Ni 1.43 -0.03 -10.64; Ni -1.43 -0.03 -10.64; Al 0.00 2.00 -10.64; Al 0.00 -2.05 -10.65; Al -5.73 -4.07 -8.62; Ni 0.46 0.66 11.13; Al 2.86 2.00 -10.64; Al -2.87 2.00 -10.64; Al 2.86 -2.05 -10.65; Al -2.86 -2.05 -10.65; Al -0.96 -1.35 11.11; Al 1.91 -1.35 11.11; Ni -2.40 0.66 11.13; Ni -4.30 -0.03 -10.64; Ni 1.43 -4.07 -10.64; Ni -1.43 -4.07 -10.65; Al -0.96 2.70 11.13; Al 1.91 2.70 11.13; Ni 0.48 -3.35 11.13; Ni 3.33 0.66 11.13; Al -3.82 -1.35 11.11; Ni -2.38 -3.35 11.13; Ni 3.35 -3.35 11.13; Ni -4.30 -4.07 -10.64; Al 4.77 2.70 11.13; Al -0.01 -0.03 -12.66; Ni -1.43 1.99 -12.66; Ni 1.43 1.99 -12.66; Ni 1.43 -2.06 -12.67; Ni -1.43 -2.06 -12.67; Al 2.86 -0.03 -12.66; Al -2.87 -0.03 -12.66; Al 0.00 -4.08 -12.67; Ni -4.30 1.99 -12.66; Ni -4.30 -2.06 -12.67; Al -2.86 -4.08 -12.67; Al -5.73 -4.08 -12.66"}, "run_times": ["relaxations with the learned potential PET-MAD, which propose the guest's sites, 2 runs (128 to 132 atoms): 148 to 326 s each on 16 vCPUs (AMD EPYC, Intel Xeon).", "r²SCAN relaxation, 16 runs (128 to 133 atoms): 193 to 2,693 s each on 8 vCPUs (AMD EPYC, Intel Xeon).", "r²SCAN single point, with a search for lower electronic states, in the DFT code, 4 runs (128 to 133 atoms): 37 to 62 s each on one H100.", "r²SCAN single point, with a search for lower electronic states, in the DFT code (129 atoms): 38 s on one H200.", "PBEsol stresses of the perfect crystal, for its lattice, in the DFT code (2 atoms): 5 s on 16 vCPUs (AMD EPYC).", "PBEsol single point, with a search for lower electronic states, in the DFT code, 2 runs (128 to 129 atoms): 22 to 26 s each on one H200.", "RPBE stresses of the perfect crystal, for its lattice, in the DFT code (2 atoms): 7 s on 16 vCPUs (AMD EPYC).", "RPBE single point, with a search for lower electronic states, in the DFT code, 4 runs (128 to 133 atoms): 22 to 31 s each on one H100.", "r²SCAN single point, with a search for lower electronic states, in the DFT code, 4 runs (132 to 133 atoms): 908 to 1,404 s each on 16 vCPUs (AMD EPYC, Intel Xeon).", "PBEsol single point, with a search for lower electronic states, in the DFT code, 2 runs (132 to 133 atoms): 27 to 28 s each on one H100."]}